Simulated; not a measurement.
{"material": "amorphous SiO₂/largely crystalline HfO₂ with an oxide layer of 75% Ag and 25% Be", "family": "dipole layers between amorphous silica and largely crystalline hafnia", "design": {"dopant": "Be", "codopant": "Ag", "share": 75}, "added_cations_1e14_per_cm2": {"Ag": 5.44, "Be": 1.81}, "method": "Learned potentials made this structure. NEP89 quenched the two films, and PET-MAD relaxed them, and then, with every mass set to 25 u, melted the middle of the stack at 5000 K, held it at 3200 K for 4.5 ps, cooled it to 1400 K in 9 ps and then to 100 K, and relaxed it. r²SCAN at 500 eV (PAW, Γ point, dipole correction) then relaxed it for up to 12 steps, towards 0.12 eV/Å. Atoms tagged 0 stayed where the potentials put them, and those tagged 2 moved as one body. The undoped stacks' and crystalline oxides' values were calculated beforehand in the DFT code, with the same PAW files. A threshold shift is the vacuum step of a blank, which is the same stack with a layer of HfO₂, less this stack's.", "check_against_measurements": "This method missed its check: for six elements, differences between mean shifts were 0.32 V off, where 0.25 was allowed and predicting no change gives 0.44. That supports a large change's direction, and not its size. The other quantities are unchecked. No measured shift was compared for Ag. No measured shift was compared for Be.", "limits": "There is no silicon channel, gate metal or fixed charge, and the layer was put at the interface by hand. The potentials have no explicit long-range electrostatics. PET-MAD's energies favour large dipoles more than r²SCAN's do, so it probably exaggerates differences between layers. The slab's free faces can set its gap. The melt's height is fixed by an assumed volume for each oxide, which the added thickness mostly repeats.", "note": "This is one small glass. Its step scatters from glass to glass by 0.6 to 1.2 V, depending on the layer, so only the mean of many is a prediction. A state's shares are as the DFT code divides it among the atoms, and another division would give other shares.", "zero_of_the_shifts": "The blank only adds HfO₂ to HfO₂, which should shift nothing, yet its vacuum step lies 0.26 ± 0.05 V from that of the stack with no layer, for an unknown cause. So the zero of these shifts is unsure by about that much, and those from the blank were mostly more negative than the measured ones.", "threshold_shift_of_all_cells_V": {"mean": -0.872, "standard_error": 0.078, "cells": 122, "mean_from_the_stack_with_no_layer": -0.612}, "r2SCAN": {"vacuum_step_hafnia_less_silica_eV": -0.961, "slab_gap_eV": 2.458, "highest_filled_state_shares": {"Si": 0.01, "O": 0.54, "Hf": 0.03, "Ag": 0.42, "Be": 0.0}, "lowest_empty_state_shares": {"Si": 0.03, "O": 0.34, "Hf": 0.02, "Ag": 0.61, "Be": 0.0}, "threshold_shift_V": -0.579, "largest_force_left_eV_per_angstrom": 0.115, "dopants": {"Ag": {"effective_coordination_number": 2.78, "oxygen_bond_angstrom": 2.282, "share_of_its_oxygens_on_Si": 0.62, "share_of_its_oxygens_on_Hf": 0.44}, "Be": {"effective_coordination_number": 3.42, "oxygen_bond_angstrom": 1.599, "share_of_its_oxygens_on_Si": 0.29, "share_of_its_oxygens_on_Hf": 0.71}}, "Si_O_Si_bridges": 44, "oxygens_on_one_Si": 8, "O_O_bonds": 0}, "structure_from_the_learned_potentials": {"cell_angstrom": [10.5, 10.5, 29.0], "elements": "Si O Si O O O O Si Si Si O Si Si O O O O O Si O O O Si Si O O Si O O Si Si O Si O O O O O Si O O Si O O O O O Si Si O O O O Si Si O O O O O O Si Si O O O O Si O Si O O O Hf Hf O Hf Hf O Hf Hf O O O O O O O O O Hf Hf Hf O O O O O O O Hf Hf Hf Hf O O O O Hf O O O Hf O O Hf O O O O O Hf O O O O O Hf O O O O Hf O Hf Hf Hf Hf O O O O O Hf Ag O Be O Ag O O Ag Ag Ag Be O Ag", "tags": "1111100100001101100111010101011000010011100001010010110000011100101110112221112112112111112221111212111212121111121222121121221211121111121112211111111111111", "positions_angstrom": [[6.786, 6.199, 10.089], [9.2, 10.458, 14.198], [1.533, 4.098, 10.735], [3.448, 1.018, 12.302], [6.948, 0.502, 9.507], [4.228, 0.771, 6.246], [3.615, 0.023, 8.601], [9.938, 6.088, 10.354], [8.544, 1.323, 6.362], [1.654, 8.799, 6.867], [7.317, 7.693, 6.344], [6.32, 3.353, 6.399], [6.855, 4.641, 14.033], [7.228, 2.881, 10.354], [10.498, 6.438, 8.788], [4.006, 6.429, 15.131], [8.309, 5.921, 10.67], [3.289, 8.769, 6.698], [4.272, 9.977, 7.216], [6.356, 7.542, 10.933], [0.752, 0.819, 12.78], [5.692, 3.914, 14.795], [1.027, 1.058, 6.078], [6.299, 1.986, 9.353], [3.034, 5.487, 8.263], [4.864, 1.787, 10.151], [7.544, 6.204, 6.986], [0.034, 7.12, 11.465], [8.376, 9.32, 8.227], [4.839, 0.839, 11.482], [7.362, 2.46, 11.929], [3.107, 3.1, 7.373], [0.102, 6.146, 7.208], [7.594, 2.522, 5.814], [7.888, 10.376, 5.947], [8.747, 1.787, 12.345], [9.104, 5.886, 6.679], [1.35, 9.315, 8.408], [1.926, 1.348, 11.809], [9.592, 0.3, 10.269], [0.06, 4.702, 10.92], [2.081, 4.222, 7.908], [1.308, 1.248, 7.683], [0.946, 4.78, 6.9], [2.177, 1.953, 5.3], [1.81, 2.958, 11.801], [8.712, 1.345, 8.007], [4.856, 8.127, 11.231], [7.343, 9.203, 6.947], [6.665, 4.953, 6.406], [6.168, 1.332, 12.333], [1.139, 9.95, 5.82], [4.934, 9.722, 11.235], [3.778, 5.846, 9.72], [8.544, 0.18, 9.131], [5.803, 9.532, 7.338], [6.145, 2.661, 7.877], [0.892, 7.412, 6.558], [7.179, 6.339, 8.565], [7.148, 3.874, 12.643], [1.496, 3.546, 9.234], [9.814, 1.274, 13.474], [2.012, 0.276, 8.795], [4.918, 3.121, 5.562], [2.754, 5.206, 10.841], [10.025, 1.533, 5.718], [1.808, 0.718, 10.319], [5.089, 7.088, 14.141], [5.342, 5.351, 9.996], [3.613, 2.255, 6.073], [3.86, 7.457, 10.102], [4.318, 7.59, 12.712], [2.079, 9.674, 21.851], [9.085, 8.003, 22.982], [0.346, 5.566, 21.373], [0.35, 3.72, 20.174], [9.09, 2.714, 20.775], [9.232, 9.679, 16.202], [9.095, 4.577, 21.879], [3.84, 6.161, 17.175], [5.321, 8.184, 19.439], [7.336, 6.758, 23.11], [7.098, 3.22, 16.882], [7.355, 1.284, 20.612], [5.583, 1.611, 22.556], [9.155, 10.179, 18.512], [7.027, 9.307, 19.402], [9.974, 2.469, 14.522], [0.271, 2.86, 17.228], [7.147, 9.452, 16.703], [3.826, 0.275, 22.389], [7.327, 0.275, 22.4], [5.583, 8.011, 22.975], [3.642, 9.141, 19.518], [3.844, 3.739, 20.13], [2.172, 1.911, 18.78], [0.38, 8.881, 19.672], [3.838, 9.197, 23.692], [9.399, 7.99, 14.841], [9.086, 1.607, 22.572], [0.274, 1.108, 18.315], [0.67, 4.806, 17.86], [2.042, 7.935, 19.315], [3.846, 5.57, 21.372], [3.858, 6.438, 19.415], [2.085, 1.611, 22.554], [9.332, 7.816, 17.434], [2.074, 7.104, 21.175], [7.072, 4.983, 18.053], [3.846, 1.374, 20.735], [8.952, 2.118, 18.846], [5.156, 7.731, 17.49], [2.108, 2.62, 20.796], [5.596, 4.583, 21.869], [9.034, 4.798, 17.536], [0.325, 0.273, 22.399], [5.576, 7.103, 21.169], [3.835, 6.756, 23.112], [4.537, 2.161, 16.365], [0.331, 9.193, 23.7], [8.301, 4.739, 14.829], [7.419, 0.756, 18.454], [7.325, 9.196, 23.7], [5.119, 4.569, 17.653], [2.095, 4.581, 21.87], [0.336, 6.752, 23.119], [7.304, 3.87, 20.075], [7.351, 5.567, 21.371], [0.546, 6.154, 19.389], [5.798, 8.336, 14.875], [2.625, 4.468, 17.566], [5.585, 9.676, 21.84], [3.858, 2.84, 18.075], [0.412, 5.628, 16.079], [9.023, 3.018, 16.18], [8.988, 8.3, 19.337], [5.567, 2.621, 20.787], [2.082, 8.006, 22.98], [2.21, 7.296, 17.42], [8.484, 1.115, 16.555], [0.32, 1.23, 20.556], [9.088, 7.1, 21.174], [9.079, 9.67, 21.854], [9.058, 6.375, 15.952], [8.428, 7.652, 12.838], [6.326, 6.144, 13.596], [5.713, 3.202, 16.106], [7.104, 6.481, 16.607], [1.233, 7.871, 15.493], [0.535, 10.348, 16.774], [5.598, 1.907, 18.845], [7.019, 9.935, 13.854], [5.573, 0.339, 16.202], [2.006, 7.198, 12.45], [6.358, 8.027, 16.451], [7.335, 6.47, 19.451], [10.14, 9.052, 11.035]]}, "structure_after_r2SCAN": {"cell_angstrom": [10.5, 10.5, 29.0], "elements": "Si O Si O O O O Si Si Si O Si Si O O O O O Si O O O Si Si O O Si O O Si Si O Si O O O O O Si O O Si O O O O O Si Si O O O O Si Si O O O O O O Si Si O O O O Si O Si O O O Hf Hf O Hf Hf O Hf Hf O O O O O O O O O Hf Hf Hf O O O O O O O Hf Hf Hf Hf O O O O Hf O O O Hf O O Hf O O O O O Hf O O O O O Hf O O O O Hf O Hf Hf Hf Hf O O O O O Hf Ag O Be O Ag O O Ag Ag Ag Be O Ag", "tags": "1111100100001101100111010101011000010011100001010010110000011100101110112221112112112111112221111212111212121111121222121121221211121111121112211111111111111", "positions_angstrom": [[6.778, 6.262, 10.091], [9.12, 10.604, 14.117], [1.506, 4.148, 10.722], [3.44, 1.086, 12.309], [6.964, 0.529, 9.536], [4.228, 0.771, 6.246], [3.615, 0.023, 8.601], [9.934, 6.126, 10.365], [8.544, 1.323, 6.362], [1.654, 8.799, 6.867], [7.317, 7.693, 6.344], [6.32, 3.353, 6.399], [6.888, 4.783, 13.918], [7.201, 2.957, 10.29], [10.498, 6.438, 8.788], [4.02, 6.525, 14.999], [8.301, 6.017, 10.684], [3.289, 8.769, 6.698], [4.272, 9.977, 7.216], [6.342, 7.658, 10.836], [0.728, 0.882, 12.754], [5.724, 4.032, 14.655], [1.027, 1.058, 6.078], [6.291, 2.002, 9.344], [3.034, 5.487, 8.263], [4.842, 1.826, 10.112], [7.544, 6.204, 6.986], [0.088, 7.132, 11.455], [8.376, 9.32, 8.227], [4.816, 0.914, 11.464], [7.362, 2.558, 11.86], [3.107, 3.1, 7.373], [0.102, 6.146, 7.208], [7.594, 2.522, 5.814], [7.888, 10.376, 5.947], [8.745, 1.847, 12.2], [9.104, 5.886, 6.679], [1.35, 9.315, 8.408], [1.918, 1.4, 11.797], [9.632, 0.28, 10.231], [0.02, 4.717, 10.91], [2.081, 4.222, 7.908], [1.308, 1.248, 7.683], [0.946, 4.78, 6.9], [2.177, 1.953, 5.3], [1.807, 3.006, 11.777], [8.712, 1.345, 8.007], [4.831, 8.208, 11.145], [7.343, 9.203, 6.947], [6.665, 4.953, 6.406], [6.15, 1.45, 12.289], [1.139, 9.95, 5.82], [4.902, 9.805, 11.192], [3.754, 5.898, 9.716], [8.544, 0.18, 9.131], [5.803, 9.532, 7.338], [6.145, 2.661, 7.877], [0.892, 7.412, 6.558], [7.179, 6.339, 8.565], [7.215, 3.984, 12.554], [1.487, 3.562, 9.232], [9.775, 1.383, 13.384], [2.012, 0.276, 8.795], [4.918, 3.121, 5.562], [2.712, 5.272, 10.827], [10.025, 1.533, 5.718], [1.821, 0.736, 10.318], [5.106, 7.195, 14.024], [5.32, 5.427, 10.029], [3.613, 2.255, 6.073], [3.828, 7.524, 10.03], [4.308, 7.661, 12.614], [2.058, 9.916, 21.708], [9.064, 8.245, 22.838], [0.324, 5.808, 21.23], [0.324, 3.966, 20.009], [9.068, 2.949, 20.633], [9.185, 9.873, 16.106], [9.073, 4.819, 21.736], [3.805, 6.374, 17.043], [5.312, 8.396, 19.277], [7.314, 7.0, 22.966], [7.069, 3.404, 16.781], [7.341, 1.534, 20.479], [5.562, 1.853, 22.412], [9.115, 10.419, 18.392], [6.987, 9.559, 19.275], [9.904, 2.62, 14.382], [0.255, 3.038, 17.072], [7.109, 9.627, 16.558], [3.805, 0.517, 22.245], [7.306, 0.517, 22.257], [5.561, 8.253, 22.832], [3.641, 9.362, 19.379], [3.819, 3.978, 19.996], [2.148, 2.146, 18.652], [0.366, 9.133, 19.523], [3.816, 9.439, 23.548], [9.442, 8.166, 14.738], [9.064, 1.849, 22.428], [0.26, 1.317, 18.189], [0.634, 4.973, 17.771], [2.021, 8.172, 19.169], [3.824, 5.812, 21.228], [3.828, 6.664, 19.273], [2.063, 1.853, 22.41], [9.285, 8.031, 17.333], [2.053, 7.346, 21.032], [7.053, 5.19, 17.929], [3.821, 1.623, 20.601], [8.934, 2.36, 18.699], [5.14, 7.927, 17.334], [2.09, 2.862, 20.664], [5.574, 4.826, 21.725], [9.014, 4.986, 17.421], [0.303, 0.515, 22.255], [5.555, 7.345, 21.026], [3.814, 6.998, 22.969], [4.515, 2.35, 16.257], [0.31, 9.435, 23.557], [8.313, 4.925, 14.727], [7.386, 1.008, 18.328], [7.304, 9.438, 23.557], [5.1, 4.792, 17.534], [2.073, 4.823, 21.727], [0.314, 6.994, 22.975], [7.283, 4.112, 19.934], [7.329, 5.809, 21.228], [0.558, 6.39, 19.246], [5.788, 8.463, 14.736], [2.594, 4.689, 17.447], [5.563, 9.918, 21.696], [3.837, 3.077, 17.945], [0.42, 5.845, 16.017], [8.999, 3.195, 16.06], [8.955, 8.557, 19.22], [5.545, 2.869, 20.662], [2.06, 8.248, 22.837], [2.244, 7.6, 17.26], [8.439, 1.309, 16.431], [0.294, 1.479, 20.422], [9.067, 7.342, 21.03], [9.058, 9.912, 21.711], [9.068, 6.576, 15.856], [8.37, 7.872, 12.772], [6.348, 6.27, 13.456], [5.715, 3.353, 15.98], [7.097, 6.668, 16.473], [1.241, 8.214, 15.383], [0.5, 10.559, 16.653], [5.581, 2.156, 18.73], [6.929, 10.13, 13.749], [5.515, 0.503, 16.104], [1.991, 7.17, 12.593], [6.348, 8.197, 16.307], [7.296, 6.705, 19.311], [10.195, 9.056, 11.027]]}, "run_times": ["melt and quench of 2 cells with the learned potential PET-MAD, 64 runs (157 atoms): 2,013 to 5,368 s each on 4 vCPUs (AMD EPYC, Intel Xeon).", "r²SCAN relaxation, 124 runs (157 atoms): 107 to 749 s each on 16 vCPUs (AMD EPYC, Intel Xeon).", "HSE06 single point, 4 runs (157 atoms): 592 to 692 s each on 16 vCPUs (AMD EPYC)."]}